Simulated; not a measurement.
{"formula": "Na", "space_group": "Im-3m", "property": "sound speeds, the Debye temperature, and rough estimates of the thermal conductivity", "method": {"name": "Christoffel's equation for sound, starting from the crystal as relaxed in revPBE+D3", "program": "dft", "run_in": "revPBE+D3", "by_quantity": ["Debye temperature, longitudinal speed of sound, transverse speed of sound: revPBE+D3, from the elastic constants"], "in_general": "The elastic constants, from strained cells in the ground state's own method, give the speeds and the Debye temperature. Cahill's model gives the conductivity of a glass, and Slack's formula a rough one for the crystal, with no scattering calculated and the anharmonicity guessed from Poisson's ratio. In our test on 51 measured crystals, with r²SCAN's elastic constants, Slack's was typically off by a factor of 2.6, either way. The ground state's own program gives the stresses. Our own scripts fit the elastic constants to them, and apply the published formulas."}, "structure": {"cell": {"a": 4.072}, "sites": [["Na", "2a", 0, 0, 0]], "relaxed_in": "revPBE+D3", "starting_structure": "a measured one from the Crystallography Open Database"}, "values": {"longitudinal_sound_speed_of_a_polycrystal_in_km/s": 3.44, "shear_sound_speed_of_a_polycrystal_in_km/s": 1.75, "Debye_mean_of_the_sound_speeds_in_km/s": 1.83, "highest_sound_speed_in_any_direction_in_km/s": 4.05, "lowest_sound_speed_in_any_direction_in_km/s": 0.95, "acoustic_impedance_of_a_polycrystal_in_MRayl": 3.9, "Debye_temperature_from_the_elastic_constants_in_K": 168, "least_lattice_thermal_conductivity_at_300_K_by_Cahill's_model_in_W/(m_K)": 0.36, "lattice_thermal_conductivity_at_300_K_by_Slack's_formula_in_W/(m_K)": null}, "notes_on_the_results": {"notes": ["Sound, from the elastic constants by the DFT code's revPBE+D3: in a polycrystal 3.44 km/s lengthwise and 1.75 in shear, from a bulk modulus of 8.8 GPa, a shear modulus of 3.4 GPa and a density of 1.13 g/cm³. Its acoustic impedance is 3.9 MRayl.", "The three waves' speeds in km/s are 3.00, 2.54 and 2.54 along a. Over all directions they range from 0.95 to 4.05.", "Debye temperature: 168 K, from a mean speed of 1.83 km/s, which is over the single crystal's directions and weights the slowest waves most.", "Cahill's model gives 0.36 W/(m K) at 300 K for the conductivity that its lattice would have as a glass, which is roughly the least that it could have.", "In revPBE+D3 it is a metal, whose electrons carry and scatter heat, so Slack's estimate is left out."]}, "run_times": {"this_calculation": ["revPBE+D3 relaxation in a fixed cell for the elastic constants, 2 runs (1 atom, 23×23×23 k-mesh, 1 step): 4 to 6 s each on 4 vCPUs (AMD EPYC)."]}}